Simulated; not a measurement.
{"series": "Permittivity and gap: Ruddlesden–Popper Sr₄M₃O₁₀, stress-free", "what_changes": "M", "about": "These values are gathered from the members' own records, and the series may have further members that aren't given here. A pair of members is compared in the methods that have both. The methods disagree on it if two put it in opposite orders, each by more than any stated margin, and it's otherwise too close to tell if one is within that margin. Signs are counted likewise. A percentage is null where the mean size is within the margin. Agreement between methods doesn't show that they're right.", "quantities": [{"quantity": "1000 over the mean static permittivity", "methods_and_checks": [{"for": ["Hf", "Sn", "Zr"], "about": "DFT in VASP at 0 K, in small ordered cells, from structures that the learned potential PET-MAD proposed. Each functional has its own relaxations. A ferroelectric cell's permittivity is that of one frozen domain. So a dopant or strain that makes it more polar can lower it here, and yet raise it at room temperature, by bringing the Curie point nearer. No such permittivity has a check against measurements. Of the checks against measurements that bear on such cells, r²SCAN+rVV10 passed 2 and missed none, as the members' records say."}, {"for": ["Ti"], "about": "DFT in VASP at 0 K, in small ordered cells, from structures that the learned potential PET-MAD proposed. Each functional has its own relaxations. A ferroelectric cell's permittivity is that of one frozen domain. So a dopant or strain that makes it more polar can lower it here, and yet raise it at room temperature, by bringing the Curie point nearer. No such permittivity has a check against measurements. Of the checks against measurements that bear on such cells, r²SCAN+rVV10 passed 2 and missed 2, as the members' records say."}], "members": [{"member": "Hf", "note": "Its own record lists a doubt.", "r²SCAN+rVV10": 40.1, "PBEsol": 38.1, "LDA": 40.9}, {"member": "Sn", "note": "Its own record lists a doubt.", "r²SCAN+rVV10": 62.5, "PBEsol": 60.4, "LDA": 63.9}, {"member": "Ti", "note": "Its own record lists a doubt.", "r²SCAN+rVV10": 5.4, "PBEsol": 2.0, "LDA": 6.7}, {"member": "Zr", "note": "Its own record lists a doubt.", "r²SCAN+rVV10": 34.9, "PBEsol": 33.1, "LDA": 36.9}], "agreement": {"margin": 0.6, "all methods": {"on_each_member's_sign": {"agree": 4, "disagree": 0}, "on_each_pair's_order": {"agree": 6, "disagree": 0}}, "PBEsol against r²SCAN+rVV10": {"on_each_member's_sign": {"agree": 4, "disagree": 0}, "on_each_pair's_order": {"agree": 6, "disagree": 0}, "mean_difference": -2.32, "mean_absolute_difference_as_percent_of_the_mean_size": 6.5, "mean_absolute_difference_in_changes_between_members_as_percent_of_their_mean_size": 2.8}, "LDA against r²SCAN+rVV10": {"on_each_member's_sign": {"agree": 4, "disagree": 0}, "on_each_pair's_order": {"agree": 6, "disagree": 0}, "mean_difference": 1.37, "mean_absolute_difference_as_percent_of_the_mean_size": 3.8, "mean_absolute_difference_in_changes_between_members_as_percent_of_their_mean_size": 2.1}}}, {"quantity": "the permittivity between fields of ±1 MV/cm along the most polarisable axis", "methods_and_checks": [{"for": ["Hf", "Sn", "Zr"], "about": "DFT in VASP at 0 K, in small ordered cells, from structures that the learned potential PET-MAD proposed. Each functional has its own relaxations. For such cells it has no check against measurements."}, {"for": ["Ti"], "about": "DFT in VASP at 0 K, in small ordered cells, from structures that the learned potential PET-MAD proposed. Each functional has its own relaxations. Of the checks against measurements that bear on such cells, r²SCAN+rVV10 passed none and missed 1, as the members' records say."}], "members": [{"member": "Hf", "note": "Its own record lists a doubt.", "r²SCAN+rVV10": 28.0, "PBEsol": 29.4, "LDA": 27.1}, {"member": "Sn", "note": "Its own record lists a doubt.", "r²SCAN+rVV10": 17.3, "PBEsol": 17.7, "LDA": 16.6}, {"member": "Ti", "note": "Its own record lists a doubt.", "r²SCAN+rVV10": 147.0, "PBEsol": 172.0, "LDA": 135.0}, {"member": "Zr", "note": "Its own record lists a doubt.", "r²SCAN+rVV10": 32.5, "PBEsol": 34.2, "LDA": 30.3}], "agreement": {"margin": 4.0, "all methods": {"on_each_member's_sign": {"agree": 4, "disagree": 0}, "on_each_pair's_order": {"agree": 5, "disagree": 0, "too_close_to_tell": 1}}, "PBEsol against r²SCAN+rVV10": {"on_each_member's_sign": {"agree": 4, "disagree": 0}, "on_each_pair's_order": {"agree": 6, "disagree": 0}, "mean_difference": 7.12, "mean_absolute_difference_as_percent_of_the_mean_size": 12.7, "mean_absolute_difference_in_changes_between_members_as_percent_of_their_mean_size": 18.8}, "LDA against r²SCAN+rVV10": {"on_each_member's_sign": {"agree": 4, "disagree": 0}, "on_each_pair's_order": {"agree": 5, "disagree": 0, "too_close_to_tell": 1}, "mean_difference": -3.95, "mean_absolute_difference_as_percent_of_the_mean_size": 7.0, "mean_absolute_difference_in_changes_between_members_as_percent_of_their_mean_size": 8.9}}}, {"quantity": "the gap, in eV", "methods_and_checks": ["DFT in VASP at 0 K, in small ordered cells, from structures that the learned potential PET-MAD proposed. Each functional has its own relaxations, but for the hybrids and any G₀W₀, which are on the r²SCAN+rVV10 structures. Of the checks against measurements that bear on such cells, HSE06 passed 1 and missed none, as the members' records say."], "members": [{"member": "Hf", "note": "Its own record lists a doubt.", "r²SCAN+rVV10": 4.76, "PBEsol": 4.18, "LDA": 4.18, "HSE06": 5.83, "dielectric-dependent hybrid": 6.43}, {"member": "Sn", "note": "Its own record lists a doubt.", "r²SCAN+rVV10": 2.99, "PBEsol": 2.27, "LDA": 2.54, "HSE06": 3.97, "dielectric-dependent hybrid": 4.58}, {"member": "Ti", "note": "Its own record lists a doubt.", "r²SCAN+rVV10": 2.27, "PBEsol": 1.87, "LDA": 1.88, "HSE06": 3.4, "dielectric-dependent hybrid": 3.45}, {"member": "Zr", "note": "Its own record lists a doubt.", "r²SCAN+rVV10": 4.3, "PBEsol": 3.75, "LDA": 3.79, "HSE06": 5.36, "dielectric-dependent hybrid": 5.88}], "agreement": {"margin": 0.02, "all methods": {"on_each_member's_sign": {"agree": 4, "disagree": 0}, "on_each_pair's_order": {"agree": 6, "disagree": 0}}, "PBEsol against r²SCAN+rVV10": {"on_each_member's_sign": {"agree": 4, "disagree": 0}, "on_each_pair's_order": {"agree": 6, "disagree": 0}, "mean_difference": -0.562, "mean_absolute_difference_as_percent_of_the_mean_size": 15.7, "mean_absolute_difference_in_changes_between_members_as_percent_of_their_mean_size": 11.3}, "LDA against r²SCAN+rVV10": {"on_each_member's_sign": {"agree": 4, "disagree": 0}, "on_each_pair's_order": {"agree": 6, "disagree": 0}, "mean_difference": -0.483, "mean_absolute_difference_as_percent_of_the_mean_size": 13.5, "mean_absolute_difference_in_changes_between_members_as_percent_of_their_mean_size": 7.2}, "HSE06 against r²SCAN+rVV10": {"on_each_member's_sign": {"agree": 4, "disagree": 0}, "on_each_pair's_order": {"agree": 6, "disagree": 0}, "mean_difference": 1.06, "mean_absolute_difference_as_percent_of_the_mean_size": 29.6, "mean_absolute_difference_in_changes_between_members_as_percent_of_their_mean_size": 5.2}, "dielectric-dependent hybrid against r²SCAN+rVV10": {"on_each_member's_sign": {"agree": 4, "disagree": 0}, "on_each_pair's_order": {"agree": 6, "disagree": 0}, "mean_difference": 1.5, "mean_absolute_difference_as_percent_of_the_mean_size": 42.0, "mean_absolute_difference_in_changes_between_members_as_percent_of_their_mean_size": 16.9}}}]}